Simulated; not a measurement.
{"formula": "SrNbVO6", "space_group": "P3", "property": "orbital make-up of the electronic states", "method": {"name": "r²SCAN, with Löwdin's projections of the states", "program": "our DFT code", "known_error": "In our tests on 61 crystals, our DFT code and VASP agreed within 0.05 eV on a centre and 1 point on a share nine times in ten, but another choice of orbitals often changes a share by 10 to 60% of itself, and typically moves a centre by 0.1 eV, or by 0.3 for an early metal's d and 0.7 for a metal's p."}, "notes": ["Our DFT code projects the states on free atoms' orbitals, made orthogonal by Löwdin's method, and our own script averages over energy, so counts and shares are approximate.", "A shell's centre is the mean energy of the middle 80% of its filled states, over all its element's atoms, and its marks are the means around their 10% and 90% points. Its count includes its share of the bonds, so a formally empty shell has one too.", "What a shell has below the lowest energy that is counted, as in the 2s bands of N, O and F, is left out, so its count can be short.", "Energies are from the valence-band top, and states are counted down to −12 eV. A shell may have gaps between its marks, so its centre is a mean and needn't be a level. Weight in a distant band can pull a mark far out, and the centre too.", "The shares of the highest filled and the lowest empty state are means over any states that are degenerate with them. Those within 0.3 eV can differ, since a flatter band nearby can outweigh that state.", "The rest of the states lies in shells that aren't named, such as most elements' outer s, or in no orbital, as between the atoms. Most metals' empty p shells aren't projected on, so their neighbours' counts and shares take in part of that weight.", "The empty d shell of Sr is projected on for the shares, and not for the counts.", "The d shell of Sr is wide enough to take in part of the neighbours' states, so its weight in the filled states can be too high.", "The remaining notes are on the crystal's structure and ground state.", "In our tests on thirteen oxides of pentavalent V, the gap in r²SCAN was from 13% narrower than the measured one to 30% wider, and more often wider."], "structure": {"cell": {"a": 5.161, "c": 5.337}, "sites": [["Sr", "1a", 0, 0, 0], ["Nb", "1b", "1/3", "2/3", 0.4476], ["V", "1c", "2/3", "1/3", 0.5534], ["O", "3d", 0.3841, 0.0158, 0.2974], ["O", "3d", 0.3946, 0.3824, 0.704]], "relaxed_in": "r²SCAN", "starting_structure": "a calculated one from the Alexandria database"}, "values": {"filled_shells": {"Nb 4d": {"electrons_per_atom": 2.5, "centre_eV": -3.02, "lower_mark_eV": -4.1, "upper_mark_eV": -1.0}, "V 3d": {"electrons_per_atom": 2.9, "centre_eV": -3.14, "lower_mark_eV": -4.0, "upper_mark_eV": -1.4}, "O 2p": {"electrons_per_atom": 4.9, "centre_eV": -1.8, "lower_mark_eV": -3.8, "upper_mark_eV": -0.2}}, "shares_within_0.3_eV_of_the_valence_band_top_percent": {"O 2p": 95, "Nb 4d": 1, "Sr 4d": 1, "V 3d": 1, "the rest": 2}, "shares_within_0.3_eV_of_the_conduction_band_bottom_percent": {"V 3d": 69, "O 2p": 23, "Nb 4d": 3, "Sr 4d": 1, "the rest": 3}, "shares_of_the_highest_filled_state_percent": {"O 2p": 97, "Nb 4d": 1, "the rest": 2}, "shares_of_the_lowest_empty_state_percent": {"V 3d": 69, "O 2p": 20, "Nb 4d": 7, "Sr 4d": 1, "the rest": 3}}, "ground_state": {"method": "r²SCAN", "program": "our DFT code", "energy_above_hull_meV_per_atom": 47, "magnetic_order": "none"}, "run_times": {"this_property": ["Our DFT code, r²SCAN single point with density of states, 2 runs (9 atoms, 180 k-points, 1,859-point k-mesh for the density of states): 19 to 20 s each on 16 vCPUs (AMD EPYC).", "Of these, the runs added for the analysis of the shells (methods run: r²SCAN) used 5.3 vCPU-minutes.", "Of these, the runs added for the analysis of the band edges (methods run: r²SCAN) used 5.1 vCPU-minutes.", "A calculation may also rest on runs that weren't added for it."]}}